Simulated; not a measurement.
{"formula": "ScInS3", "space_group": "P2_1/m", "property": "effective masses", "method": {"name": "r²SCAN+rVV10 without spin–orbit coupling or phonons, as the bare bands' conductivity masses, averaged over each edge's carriers at 300 K", "program": "The DFT code and BoltzTraP2 26.3.1", "known_error": "In our tests against HSE06 with spin–orbit coupling, r²SCAN's mean masses were 8% off for the electrons of 12 semiconductors and 13% off for the holes of nine, which were mostly too light."}, "notes": ["The layers lie in the ab plane.", "A carrier's mass is the harmonic mean over directions.", "The distance to the next band is the least at one k-point, among the states within 0.1 eV of the edge.", "Coordinates of k are in the reciprocal axes of the conventional cell.", "The remaining notes are on the crystal's structure and ground state.", "The gap in r²SCAN+rVV10 is typically 20 to 30% too narrow, by our tests."], "caution": "The crystal's structure or ground state is in some doubt; see the notes after the results.", "structure": {"cell": {"a": 6.499, "b": 3.853, "c": 9.941, "beta": 99.94}, "sites": [["Sc", "2e", 0.0118, 0.25, 0.1623], ["In", "2e", 0.5109, 0.25, 0.702], ["S", "2e", 0.1509, 0.25, 0.7251], ["S", "2e", 0.3126, 0.25, 0.3809], ["S", "2e", 0.7738, 0.25, 0.9316]], "relaxed_in": "r²SCAN+rVV10", "starting_structure": "a calculated one from the Alexandria database"}, "values": {"electron_mass_mₑ": 1.1, "electron_masses_by_direction_mₑ": {"at 4° from the normal to the bc plane": 0.64, "along b": 1.0, "at 4° from c": 3.2}, "electron_mass_within_layers_mₑ": 0.79, "electron_density_of_states_mass_mₑ": 1.9, "effective_density_of_conduction_states_at_300_K_per_cm3": 6.7e+19, "conduction_bottom_at": "near k = (0.5, 0.43, 0)", "distance_to_the_next_conduction_band_eV": 0.0, "hole_mass_mₑ": 0.84, "hole_masses_by_direction_mₑ": {"at 2° from the normal to the ab plane": 0.37, "along b": 2.1, "at 2° from a": 2.3}, "hole_mass_within_layers_mₑ": 2.2, "hole_density_of_states_mass_mₑ": 1.2, "effective_density_of_valence_states_at_300_K_per_cm3": 3.2e+19, "valence_top_at": "Γ", "distance_to_the_next_valence_band_eV": 0.16}, "ground_state": {"method": "r²SCAN+rVV10", "program": "dft", "energy_above_hull_meV_per_atom": 77, "magnetic_order": "none"}, "notes_on_the_results": {"notes": ["The remaining notes are on the crystal's structure and ground state.", "Another structure of this formula, one from Alexandria in space group Cmc2_1, lies 24 meV per atom below the crystal."]}, "run_times": {"this_property": ["r²SCAN+rVV10 single point with band energies, 6 runs (10 atoms, 36 k-points): from 6 s (bands at 64 k-points) to 13 s (bands at 320 k-points) on 16 vCPUs (AMD EPYC), summing to 55 s.", "r²SCAN+rVV10 single point with band energies (10 atoms, 36 k-points, bands at 1 k-point): 11 s on 4 vCPUs (Intel Xeon).", "BoltzTraP2, band interpolation and Boltzmann transport (10 atoms, 5 bands, 626 irreducible k-points): 37 s on 4 vCPUs (AMD EPYC).", "Together these used 18 vCPU-minutes."]}}